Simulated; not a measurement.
{"formula": "Mg4AgGa2", "space_group": "Cmmm", "property": "optical response and colour of a metal", "method": {"name": "r²SCAN", "program": "dft", "known_error": "In our tests on 21 metals, its reflectance near 633 nm missed the measured one by 4 percentage points in the median, but by 19 to 28 in copper, TiN and AuAl₂, and in an earlier test by 38 in VN."}, "notes": ["The spectrum is that of independent particles, without local fields or spin–orbit coupling. The free electrons' damping isn't calculated, but taken as 0.1 eV. The transitions between bands are smeared by 0.1 eV, and their lifetimes, which would smooth peaks and dips, are left out.", "A reflectance is a flat surface's at normal incidence, and the colour is that of its mirror reflection in daylight. They and ε are means over polarisations. The film is free-standing and has that mean ε, and the sunlight is AM1.5G. The sphere is far smaller than the wavelength, and a value for a range is a mean over photon energy. The dip is the lowest clear local minimum from 390 to 750 nm, and its place is only rough.", "The lowest plasmon is taken as the first energy at which ε₁ rises through zero with an ε₂ under 2, or under 5 if that zero is sharp. The strongest peak of energy loss can lie far higher. Over 8 eV ε₁ often grazes zero, so the plasmon can be many eV wide, and another zero could have counted. Its energy hasn't been tested against measurement."], "values": {"unscreened_plasma_energy_of_free_electrons_eV": 6.57, "least_unscreened_plasma_energy_over_polarisations_eV": 5.81, "polarisation_of_plasmon_and_onset": "along a", "lowest_plasmon_eV": 11.43, "interband_onset_eV": null, "reflectance_percent": {"450 nm": 71, "550 nm": 73, "633 nm": 68, "650 nm": 68}, "permittivity_at_633_nm": {"ε1": -10, "ε2": 26}, "dip_in_reflectance": {"wavelength_nm": 700, "reflectance_percent": 67}, "interband_ε2": {"0.5 eV": 77, "0.75 eV": 54, "1 eV": 30, "1.25 eV": 25, "1.5 eV": 23, "2 eV": 25, "3 eV": 10, "5 eV": 2.3}, "plasmonic_quality_−ε1/ε2_at_633_nm": 0.4, "colour_CIELAB": {"L*": 88, "a*": -4, "b*": 0, "C*": 4}, "sunlight_absorbed_by_an_opaque_piece_percent": 26, "daylight_through_a_10_nm_film_percent": 16, "width_of_hyperbolic_range_eV": 0.0, "absorption_of_a_small_sphere_in_water_um2_per_um3": {"400 to 700 nm": 12, "700 to 1350 nm": 4.0}, "mean_interband_ε2_from_800_to_2500_nm": 39}, "structure": {"cell": {"a": 7.035, "b": 8.922, "c": 4.46}, "sites": [["Mg", "4e", 0.25, 0.25, 0], ["Mg", "4h", 0.2777, 0, 0.5], ["Ag", "2a", 0, 0, 0], ["Ga", "4j", 0, 0.2322, 0.5]], "relaxed_in": "r²SCAN", "starting_structure": "a calculated one from the Alexandria database"}, "ground_state": {"method": "r²SCAN", "program": "dft", "energy_above_hull_meV_per_atom": 63, "magnetic_order": "none"}, "notes_on_the_results": {"notes": ["The free electrons' plasma energy is 6.57 eV (7.5 along a, 5.8 along b and 6.3 along c). The plasmon is given for light polarised along a, where the crystal conducts best. With the transitions between bands, the lowest plasmon lies at 11.43 eV, where that polarisation's ε₁ rises through zero and ε₂, with the free electrons' part, is 0.46.", "For light polarised along a, the ε₂ of the transitions between bands is already over 1 at 0.3 eV, the lowest energy that is looked at, so no onset is given. A clear window, in which it stays under 1 just above the plasmon, is looked for only where the plasmon lies under 5 eV.", "At 633 nm, by axis, ε is −17 + 16i along a, −14 + 29i along b and 0.55 + 31i along c. Depending on the polarisation, it reflects 75% along a, 69% along b and 60% along c, a contrast of 14 points by the unrounded values.", "The absorption of a small sphere of it in water has no strong, clear peak between 0.5 and 5 eV, but rises to 152 μm² per μm³ by 5 eV. The sphere's plasmon needs ε₁ near −3.5 and a small ε₂.", "From 1.72 eV to 1.96 eV, ε₁ is negative for one polarisation and positive for another. But to count as hyperbolic it has to be larger in size than ε₂ in both, and no such range is 0.05 eV wide. Within that stretch it comes nearest at 1.84 eV, where ε is −21 + 17i along a, −11 + 31i along b and 3.2 + 25i along c."]}, "run_times": {"this_property": ["r²SCAN single point with independent-particle optics (7 atoms, 448 k-points, 112-point k-mesh for the optics, 85 bands, k·p interpolation between the k-points): 47 s on 4 vCPUs (AMD EPYC)."]}}